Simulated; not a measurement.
{"formula": "NiGaCr4Se8", "space_group": "F-43m", "property": "piezoelectric response", "method": {"name": "r²SCAN, from the Berry phases and stresses of strained cells, the Born charges and the vibrations at Γ, at 0 K, with those charges from Berry phases, and with the electronic permittivity in PBEsol+U (U = 2.8 eV on Cr and 6.2 eV on Ni), in its magnetic order and averaged over that order's domains", "program": "dft", "known_error": "In our tests of r²SCAN on three crystals like wurtzite, d₃₃ was 2 to 20% from the measured one, and a soft crystal's coefficients, or those whose electrons' and atoms' parts largely cancel, can be much further off; none of those tests was on a magnet."}, "notes": ["The coefficients are the independent ones of one structural domain, in Voigt's notation, with x along a and y in the plane of a and b. e is for a held strain, and d for a free crystal. Both change sign in the inverted crystal.", "The remaining notes are on the crystal's structure and ground state.", "r²SCAN's large moments can open a gap in a chalcogenide or pnictide of Fe, Co or Ni that is really a metal, as FeSe is, though a real gap may also be over twice as wide.", "r²SCAN can choose the wrong magnetic order, or give one to a crystal that really has none."], "caution": "Some of these results are doubtful; see the notes after them.", "values": {"largest_longitudinal_e_C_per_m2": null, "largest_longitudinal_d_pC_per_N": null, "largest_shear_d_pC_per_N": null, "size_of_hydrostatic_d_pC_per_N": null, "largest_longitudinal_g_mV_m_per_N": null, "largest_thickness_coupling_k2_percent": null, "largest_shear_thickness_coupling_k2_percent": null, "largest_clamped_film_e31f_C_per_m2": null, "largest_harvesting_figure_GPa": null, "e_C_per_m2": null, "d_pC_per_N": null}, "structure": {"cell": {"a": 10.452}, "sites": [["Ni", "4a", 0, 0, 0], ["Ga", "4c", 0.25, 0.25, 0.25], ["Cr", "16e", 0.6301, 0.6301, 0.6301], ["Se", "16e", 0.3843, 0.3843, 0.3843], ["Se", "16e", 0.8699, 0.8699, 0.8699]], "relaxed_in": "r²SCAN", "starting_structure": "a guess, made by putting other elements into another crystal's structure, and relaxing or resizing it with learned potentials"}, "ground_state": {"method": "r²SCAN", "program": "dft", "energy_above_hull_meV_per_atom": 1, "magnetic_order": "antiferromagnetic"}, "notes_on_the_results": {"notes": ["Perturbation theory here doesn't take r²SCAN with spin, so the electronic permittivity, on which k² and g rest in part, is PBEsol+U's. HSE06 gave no electronic permittivity. One of its runs stopped before its end. So PBEsol stood in for HSE06, with a U of 2.8 eV on Cr and 6.2 eV on Ni. In our tests PBEsol+U's value was 8 to 34% above HSE06's in seven magnets, and 81% in one with a narrow gap, so it doesn't compare well with another crystal's in HSE06.", "The numbers that follow are only as calculated, and are too unsure to count as results. The response to a field didn't converge with the k-points of our usual mesh, and a run on a finer one gave no result. The DFT code puts the error of ε∞ at 1.9.", "Piezoelectric stress coefficient: e₁₄ = 0.04 C/m². Strain coefficient, for a free crystal, as calculated but too unsure to count: d₁₄ = 1.0 pC/N.", "Elastic constants, with the atoms free and no field: C₁₁ = 122, C₁₂ = 54.0 and C₄₄ = 41.0 GPa.", "The longitudinal e is largest in size along [111], at +0.05 C/m². Of that, −0.06 comes from the electrons with the atoms held, and +0.11 from the atoms' shifts, to which the vibration at 233 cm⁻¹ (54% Se and 41% Ga, by kinetic energy) gives +0.14.", "A plate's most nearly longitudinal thickness vibration has a coupling k² of under 0.1%, however the plate is cut. A shear thickness vibration's k² is under 0.1% in any cut.", "In a film that its substrate holds in the plane, the transverse coefficient e₃₁,f, which is the charge on its faces for a stretch in the plane, is up to 0.05 C/m² in size, with the film's normal along (x, y, z) = (0.47, 0.47, 0.75). The harvesting figure e₃₁,f²/ε is under 0.1 GPa.", "In size, the largest longitudinal d is 0.6 pC/N, along [111]. The largest voltage coefficient g of a plate with electrodes on its faces, which is d over the free crystal's permittivity, both along its normal, is 4.3 mV m/N, along [111]. The largest shear coefficient of any cut is 1.0 pC/N in size, with the field along [001], and the shear in the plane normal to the field. The crystal isn't polar, so an equal pressure on all sides gives no polarisation.", "No total e here reaches 0.1 C/m², and two programs' values can differ by 0.02 C/m², so e and the figures that follow from it are rough.", "A comparison in PBEsol, with a U of 2.8 eV on Cr and 6.2 eV on Ni, on the crystal relaxed again, gave no result. This cell's response would need more memory than we allow. That relaxation, and any run in PBEsol with phonons or Berry phases, count in this record's times, but not in its values.", "The remaining notes are on the crystal's structure and ground state.", "In its magnetic order, a distortion strains the crystal by up to 1.8% and shifts atoms by up to 0.07 Å, which is averaged out in the structure that is given."]}, "run_times": {"this_property": ["r²SCAN finite-difference Γ-point phonons with their ground state (28 atoms, 64 k-points, spin-polarised): 44 min on 16 vCPUs (Intel Xeon).", "r²SCAN single point with Berry-phase polarisation, 22 runs (28 atoms, spin-polarised): from 41 s to 4.9 min (both of those: 100 k-points) on 16 vCPUs, summing to 59 min.", "HSE06 single point (28 atoms, 3×3×3 k-mesh, spin-polarised): 80 s on 16 vCPUs (AMD EPYC).", "HSE06 DFPT permittivity and Born charges with their ground state, unfinished (28 atoms, 3×3×3 k-mesh, spin-polarised): 15 h on 32 vCPUs (Intel Xeon).", "PBEsol+U single point, 8 runs (28 atoms, spin-polarised): from 29 s to 83 s (both of those: 3×3×3 k-mesh) on 4 vCPUs, summing to 7.6 min.", "PBEsol+U search for the lowest filling of the orbitals (28 atoms, 4 k-points, spin-polarised, light settings): 77 s on 16 vCPUs (AMD EPYC).", "PBEsol+U single point with band energies, 4 runs (28 atoms, 64 k-points, spin-polarised): from 39 s to 80 s (both of those: bands at 13 k-points) on 16 vCPUs, summing to 4.1 min.", "PBEsol+U DFPT permittivity and Born charges with their ground state (28 atoms, 64 k-points, 240-point k-mesh for the field's response in a reduced basis, spin-polarised): 62 min on 32 vCPUs (Intel Xeon).", "PBEsol+U DFPT permittivity and Born charges with their ground state, out of memory, 2 runs (28 atoms, 256 k-points, spin-polarised): 58 to 64 s each on 32 vCPUs (Intel Xeon).", "PBEsol+U relaxation (28 atoms, 36 k-points, spin-polarised, 5 steps): 21 s on 16 vCPUs (AMD EPYC).", "PBEsol+U DFPT Γ-point phonons, permittivity and Born charges with their ground state (28 atoms, 64 k-points, 240-point k-mesh for the field's response in a reduced basis, spin-polarised): 4.7 h on 32 vCPUs (Intel Xeon).", "Together these used 694 vCPU-hours."]}}